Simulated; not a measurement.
{"formula": "NaTl2CrBr6", "space_group": "P2_1/c", "property": "electric field gradients and quadrupole couplings", "method": {"name": "r²SCAN+U+rVV10 (U = 1 eV on Cr)", "program": "dft", "known_error": "In our tests on 74 crystals, none a known magnet or with a U, 83 quadrupole couplings lay typically 10% from the measured ones, but small ones can be far off, and in four salts with nearly degenerate d orbitals Fe's Mössbauer splittings were mostly 1.6 to 3 times too large."}, "notes": ["The gradients are for atoms at rest. Vzz is the tensor's principal value of largest size. A coupling is the size of eQVzz/h, for the isotope's tabulated quadrupole moment Q (Stone, IAEA, INDC(NDS)-0833, 2021). A site's number counts its element's sites in the structure's order.", "Spin–orbit coupling is left out, which can move the gradients at and beside Tl. In our tests it moved some heavy elements' by next to nothing, and Bi's in Bi₂Se₃ by over half.", "We haven't compared a gradient at Tl with measurement, so the known error doesn't cover it.", "The gradients are those of the magnetic state, whose order, uneven filling of the orbitals or slight distortion can give a site a gradient or an asymmetry that the structure's symmetry forbids. Where it makes a site's atoms differ, the largest is given. An NQR line leaves out the hyperfine field of that order, which would split it.", "The remaining notes are on the crystal's structure and ground state.", "In our tests on five chlorides and bromides, the gap in r²SCAN with a U was up to 1.5 eV too narrow.", "r²SCAN+U+rVV10 can choose the wrong magnetic order, or give one to a crystal that really has none."], "caution": "The crystal's structure or ground state is in some doubt; see the notes after the results.", "structure": {"cell": {"a": 7.275, "b": 7.553, "c": 12.777, "beta": 124.03}, "sites": [["Na", "2a", 0, 0, 0], ["Tl", "4e", 0.2296, 0.0683, 0.7509], ["Cr", "2d", 0.5, 0, 0.5], ["Br", "4e", 0.1792, 0.1822, 0.4645], ["Br", "4e", 0.2884, 0.7187, 0.4691], ["Br", "4e", 0.3394, 0.0022, 0.2667]], "relaxed_in": "r²SCAN+U+rVV10 (U = 1 eV on Cr)", "starting_structure": "a calculated one from the Alexandria database"}, "values": {"sites": {"Na": {"Vzz_1e21_V_per_m2": -0.122, "asymmetry": 0.33, "isotope": "23Na", "quadrupole_coupling_size_MHz": 0.307, "highest_NQR_line_MHz": 0.157}, "Tl": {"Vzz_1e21_V_per_m2": -4.03, "asymmetry": 0.72}, "Cr": {"Vzz_1e21_V_per_m2": -0.122, "asymmetry": 0.38, "isotope": "53Cr", "quadrupole_coupling_size_MHz": 0.442, "highest_NQR_line_MHz": 0.226}, "Br1": {"Vzz_1e21_V_per_m2": 23.8, "asymmetry": 0.06, "Vzz_axis": "towards a neighbouring Cr", "isotope": "79Br", "quadrupole_coupling_size_MHz": 177, "highest_NQR_line_MHz": 88.7}, "Br2": {"Vzz_1e21_V_per_m2": 25.0, "asymmetry": 0.12, "Vzz_axis": "towards a neighbouring Cr", "isotope": "79Br", "quadrupole_coupling_size_MHz": 187, "highest_NQR_line_MHz": 93.5}, "Br3": {"Vzz_1e21_V_per_m2": 23.9, "asymmetry": 0.19, "Vzz_axis": "towards a neighbouring Cr", "isotope": "79Br", "quadrupole_coupling_size_MHz": 179, "highest_NQR_line_MHz": 89.9}}}, "ground_state": {"method": "r²SCAN+U+rVV10", "program": "dft", "energy_above_hull_meV_per_atom": 20, "magnetic_order": "ferromagnetic", "kind_of_order_is_decided_in_this_method": false}, "notes_on_the_results": {"notes": ["By Löwdin's projections, Br1's p orbital along the axis of Vzz holds 1.70 electrons, and the two across it 1.86 each on average; Br2's p orbital along the axis of Vzz holds 1.69 electrons, and the two across it 1.87 each on average; Br3's p orbital along the axis of Vzz holds 1.70 electrons, and the two across it 1.87 each on average. These counts move charge from anions to cations, so they compare only between sites with like neighbours, and to about 0.03 electron. In our tests an imbalance of under 0.2 electron followed the gradient poorly.", "The remaining notes are on the crystal's structure and ground state.", "The magnetic order is undecided, since the lowest states are too close to rank with confidence. The spins lie 7.3 Å or more apart and hardly couple, so they would be paramagnetic at all but the lowest temperatures.", "The gap depends on the order: in r²SCAN+U+rVV10 and on the same k-points, another state, with opposed spins and no net moment, has a gap that is 0.18 eV wider."]}, "run_times": {"this_property": ["r²SCAN+U+rVV10 single point with electric field gradients (20 atoms, 72 k-points, spin-polarised): 52 s on 16 vCPUs (Intel Xeon).", "r²SCAN+U+rVV10 single point (20 atoms, 72 k-points, spin-polarised): 73 s on 16 vCPUs (Intel Xeon).", "Together these used 33 vCPU-minutes."]}}